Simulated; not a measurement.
{"formula": "K2FeC4O4", "space_group": "Fddd", "property": "refractive index and optical absorption", "method": {"name": "r²SCAN by independent particles, moved to HSE06's gap, without excitons, local fields, phonons or spin–orbit coupling", "program": "dft", "known_error": "In our tests on 54 crystals with direct gaps over 1.2 eV, it missed the refractive index measured below the gap by 3% on average, while Abbe numbers were about a quarter too high, and absorption near the edge was often only half the measured."}, "notes": ["The onsets share the error of HSE06's gap. In our tests on eight compounds of Cr, Fe, Co or Ni without moments, HSE06's gap was always wider than the measured one, by 0.5 to 2.3 eV, about as much as it lay above plain r²SCAN's.", "Coordinates of k are in the reciprocal axes of the conventional cell.", "The remaining notes are on the crystal's structure and ground state.", "The gap in r²SCAN is typically 20 to 30% too narrow, by our tests."], "caution": "Some of these results are doubtful; see the notes after them.", "structure": {"origin_choice": 2, "cell": {"a": 5.538, "b": 11.521, "c": 22.958}, "sites": [["K", "16g", 0.125, 0.125, 0.4483], ["Fe", "8a", 0.125, 0.125, 0.125], ["C", "32h", 0.0739, 0.3009, 0.3305], ["O", "32h", 0.0327, 0.2552, 0.9501]], "relaxed_in": "r²SCAN", "starting_structure": "a measured one from the Crystallography Open Database"}, "values": {"refractive_index_at_long_wavelengths": 1.89, "electronic_permittivity": 3.57, "refractive_index_at_589_nm": 1.97, "refractive_index_at_589_nm_by_polarisation": {"along a": 2.07, "along b": 1.84, "along c": 1.98}, "birefringence_at_long_wavelengths": 0.199, "birefringence_at_589_nm": 0.229, "abbe_number": 16, "onset_of_direct_absorption_at_1_per_μm_eV": 4.69, "onset_above_band_gap_eV": 0.05, "onset_of_direct_absorption_at_10_per_μm_eV": 4.71, "direct_absorption_at_589_nm_per_μm": 0, "efficiency_of_an_ideal_solar_cell_0.5_μm_thick_by_direct_absorption_percent": 0.0}, "ground_state": {"method": "r²SCAN", "program": "dft", "energy_above_hull_meV_per_atom": 330, "magnetic_order": "none"}, "notes_on_the_results": {"notes": ["Every transition is moved up by 0.80 eV, which makes the least direct gap 4.69 eV, as in HSE06. The band gap in HSE06 is 4.64 eV, and without phonons nothing is absorbed between the two.", "The transition across r²SCAN's least direct gap, at a point near k = (0.6, 0, 0), is allowed: its Kane energy 2|p|²/m is 1.16 eV, as a mean over polarisations (3.5 along a, 0.00 along b and 0.00 along c).", "The polarisations' onsets lie close together: their spread, from where one reaches 1 per μm to where all do, is 0.05 eV.", "Up to 12 eV, the mean ε₂, smoothed by 0.1 eV, has peaks of 11 at 5.3 eV, 8.4 at 5.8 eV, 0.46 at 8.2 eV and 3.9 at 11.0 eV.", "If this gap lies between the filled and the empty d levels of Fe, HSE06 may overstate it, since in pyrite it sets such levels over 1 eV farther apart than GW does (Zhang and Jiang, 2021, Front. Chem. 9, 747972). The onsets would then be too high, and the index too low."]}, "run_times": {"this_property": ["HSE06 single point with band energies (22 atoms, 24 k-points, bands at 2 k-points): 23 s on 16 vCPUs (AMD EPYC).", "r²SCAN single point with independent-particle optics (22 atoms, 48 k-points, 24-point k-mesh for the optics, 159 bands, k·p interpolation between the k-points): 53 s on 4 vCPUs (AMD EPYC).", "r²SCAN single point with independent-particle optics (22 atoms, 48 k-points, 1 k-point for the optics, 51 empty bands): 23 s on 4 vCPUs (AMD EPYC).", "Together these used 11 vCPU-minutes."]}}